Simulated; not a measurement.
{"formula": "Ba2InSbAs", "space_group": "P2_1/m", "property": "relaxed structure and formation energy", "method": {"name": "r²SCAN+rVV10", "program": "dft"}, "notes": ["A learned potential took the relaxation's first steps, and DFT finished it. No distortion of lower symmetry was looked for, except any that an order of spins or orbitals brings, so the crystal may be unstable against one.", "The values with spin–orbit coupling rest on a further run, with no atom moved. All the others leave it out.", "The hull is built from a list of measured and predicted phases of these elements, in the same method. Most of those were relaxed by a learned potential and then loosely by DFT, which in a few left the potential's cell as it was.", "The states at the Fermi level are averaged over about 0.1 eV.", "A label such as Ba1 counts that element's sites, in the structure's order.", "The formation energy is relative to bcc Ba, fcc In, rhombohedral Sb and grey As.", "Our list of phases has no other structure of this formula, so none was compared."], "values": {"formation_energy_eV_per_atom": -1.022, "energy_above_hull_meV_per_atom": 93, "cohesive_energy_eV_per_atom": 3.61, "band_gap_eV": 0.0, "states_at_fermi_level_per_eV_per_atom": 0.51, "unenhanced_sommerfeld_coefficient_mJ_per_K2_per_mol_of_atoms": 1.21, "density_g_per_cm3": 5.35, "volume_Å3_per_atom": 36.38, "magnetic_order": "none", "formation_energy_with_spin_orbit_eV_per_atom": -1.025, "band_gap_with_spin_orbit_eV": 0.0, "states_at_fermi_level_with_spin_orbit_per_eV_per_atom": 0.52, "dimensions_of_bonding": 3, "is_polar": false, "nearest_neighbours_Å": {"In–As": 2.6, "In–Sb": 2.96, "Ba–As": 3.21}, "neighbours": {"Ba1": "2 As at 3.22 Å, 3 In (1 at 3.40 and 2 at 3.85 Å) and 3 Sb (1 at 3.60 and 2 at 3.90 Å)", "Ba2": "3 As (1 at 3.21 and 2 at 3.25 Å) and 3 Sb (2 at 3.70 and 1 at 3.83 Å)", "In": "1 As at 2.60 Å and 2 Sb at 2.96 Å", "Sb": "2 In at 2.96 Å (102° apart) and 6 Ba at 3.60 to 3.90 Å", "As": "1 In at 2.60 Å and 5 Ba (1 at 3.21, 2 at 3.22 and 2 at 3.25 Å) [AsInBa₅ octahedron, angles 82 to 98°]"}, "lowest_mixture_of_other_formulas": [{"formula": "Ba3InSb3", "space_group": "Pnma", "share_of_atoms": 0.467, "formation_energy_eV_per_atom": -1.121, "structure_is_by_analogy": true}, {"formula": "BaInAs", "space_group": "Pnma", "share_of_atoms": 0.3, "formation_energy_eV_per_atom": -1.016, "structure_is_from": "OQMD"}, {"formula": "Ba3InAs3", "space_group": "Pnma", "share_of_atoms": 0.233, "formation_energy_eV_per_atom": -1.234, "structure_is_from": "the Materials Project"}], "energy_above_that_mixture_meV_per_atom": 93}, "structure": {"cell": {"a": 8.29, "b": 4.619, "c": 10.133, "beta": 110.36}, "sites": [["Ba", "2e", 0.1478, 0.25, 0.3883], ["Ba", "2e", 0.2499, 0.25, 0.9811], ["In", "2e", 0.5146, 0.25, 0.676], ["Sb", "2e", 0.6861, 0.25, 0.2816], ["As", "2e", 0.839, 0.25, 0.8291]], "relaxed_in": "r²SCAN+rVV10", "before_relaxation": {"source": "a calculated one from the Alexandria database", "space_group": "P2_1/m", "cell": {"a": 8.392, "b": 4.689, "c": 10.268, "beta": 110.44}, "sites": [["Ba", "2e", 0.1478, 0.25, 0.3862], ["Ba", "2e", 0.2495, 0.25, 0.9822], ["In", "2e", 0.5128, 0.25, 0.6762], ["Sb", "2e", 0.6887, 0.25, 0.2826], ["As", "2e", 0.8386, 0.25, 0.8301]]}}, "notes_on_the_results": {"notes": ["Through its 2 As, Ba1 shares an edge with 1 Ba, and corners with 6 Ba (Ba–As–Ba 92 to 170°). Through its 3 As, Ba2 shares edges with 3 Ba, and corners with 6 Ba (Ba–As–Ba 91 to 170°). That count leaves out In and Sb.", "No moments survive from a start with parallel spins. The first, coarse run had moments, which died in the relaxation."], "on_the_method": {"known_error": "On compounds with a large volume per atom in our tests, it missed measured formation enthalpies by 0.06 eV per atom and volumes by 1.7% on average. Its competing phases and elements may have used any of our builds. Put on one zero, their energies agreed within 0.13 meV per atom in nine of ten, but about one magnetic run in fifty ended in another state."}}, "run_times": {"relaxation_and_ground_state": ["The learned potential PET-MAD, first guess at the structure, which DFT may not use (10 atoms): 11 s on 4 vCPUs (AMD EPYC).", "r²SCAN+rVV10 single point, 2 runs (10 atoms): 13 s (32 k-points, spin-polarised) and 20 s (96 k-points, light settings) on 4 vCPUs (AMD EPYC).", "r²SCAN+rVV10 single point (10 atoms, 96 k-points, spin-polarised, light settings): 11 s on 16 vCPUs (AMD EPYC).", "r²SCAN+rVV10 relaxation, 3 runs (10 atoms): from 17 s (270 k-points, 2 steps) to 55 s (120 k-points, spin-polarised, 8 steps) on 16 vCPUs (AMD EPYC), summing to 2.0 min.", "r²SCAN+rVV10 single point with band energies (10 atoms, 120 k-points, bands at 208 k-points): 24 s on 16 vCPUs (AMD EPYC).", "r²SCAN+rVV10 single point with density of states (10 atoms, 48 k-points, 384-point k-mesh for the density of states): 15 s on 16 vCPUs (AMD EPYC).", "r²SCAN+rVV10+SOC single point with density of states (10 atoms, 48 k-points, 384-point k-mesh for the density of states): 30 s on 16 vCPUs (AMD EPYC).", "Together these used 57 vCPU-minutes."]}}